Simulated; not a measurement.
{"formula": "Sr2MgPt4Ga3", "space_group": "P-4m2", "property": "plasma frequency and Fermi velocity", "method": {"name": "r²SCAN", "program": "Our DFT code and BoltzTraP2 26.3.1", "known_error": "In our tests on 28 metals, its plasma frequencies missed the measured ones by 13% in the median and were mostly too high, most of all in the magnets Fe and FeSn, at 1.7 and 2.6 times the measured."}, "notes": ["BoltzTraP2 interpolated the bands from 270 irreducible k-points. The sums over the Fermi surface are at 300 K, without spin–orbit coupling. The plasma frequency is Drude's, unscreened. All electrons are taken to have one mean free path λ, which isn't calculated. Correlations that make electrons heavier are left out."], "values": {"plasma_frequency_eV": 3.75, "rms_fermi_velocity_1e5_m_per_s": 5.13, "resistivity_times_mean_free_path_1e-16_ohm_m2": 19.4, "lowest_plasma_frequency_eV": 3.7, "highest_plasma_frequency_eV": 3.77, "resistivity_times_mean_free_path_along_best_axis_1e-16_ohm_m2": 17.5, "resistivity_times_mean_free_path_along_worst_axis_1e-16_ohm_m2": 25.0}, "structure": {"cell": {"a": 4.238, "c": 11.054}, "sites": [["Sr", "2g", 0, 0.5, 0.2549], ["Mg", "1a", 0, 0, 0], ["Pt", "1c", 0.5, 0.5, 0.5], ["Pt", "1d", 0, 0, 0.5], ["Pt", "2g", 0, 0.5, 0.8594], ["Ga", "1b", 0.5, 0.5, 0], ["Ga", "2g", 0, 0.5, 0.6275]], "relaxed_in": "r²SCAN", "starting_structure": "a calculated one from the Alexandria database"}, "ground_state": {"method": "r²SCAN", "program": "our DFT code", "energy_above_hull_meV_per_atom": 0, "magnetic_order": "none"}, "repeats": [{"of": "a sum over the Fermi surface", "report": ["Fermi surface at 300 K, on the structure that our DFT code relaxed, by BoltzTraP2 on VASP's bands in r²SCAN without spin–orbit coupling.", "The plasma frequency is 3.77 eV in the ab plane and 3.71 along c, with a root mean square of 3.75. The root-mean-square velocity is 5.11 × 10⁵ m/s. On its own k-mesh and at 300 K, this sum has 0.41 states per eV and atom at the Fermi level.", "With one mean free path for all electrons, the resistivity times that path is 17.4 × 10⁻¹⁶ Ω m² in the ab plane and 25.0 along c, with a harmonic mean of 19.4.", "Each run chooses its own uniform k-mesh, which here has 2,890 points, so part of any difference from another run may be the mesh's."], "run_times": {"this_calculation": ["BoltzTraP2, band interpolation and Boltzmann transport, 3 runs (10 atoms, 10 bands): from 6 s (270 irreducible k-points) to 9 s (105 irreducible k-points) on 4 vCPUs (AMD EPYC), summing to 23 s."]}}], "notes_on_the_results": {"notes": ["The plasma frequency is 3.77 eV in the ab plane and 3.70 along c, with a root mean square of 3.75. On their own k-mesh, these sums have 0.41 states per eV and atom at the Fermi level.", "The resistivity times λ is 17.5 × 10⁻¹⁶ Ω m² in the ab plane and 25.0 along c, with a harmonic mean of 19.4."]}, "run_times": {"this_property": ["Our DFT code, r²SCAN single point with band energies (10 atoms, 256 k-points, bands at 50 k-points): 29 s on 4 vCPUs (AMD EPYC).", "Our DFT code, r²SCAN single point with band energies, 4 runs (10 atoms, 256 k-points): from 16 s (bands at 105 k-points) to 35 s (bands at 320 k-points) on 16 vCPUs (AMD EPYC), summing to 1.7 min.", "BoltzTraP2, band interpolation and Boltzmann transport, 3 runs (10 atoms, 10 bands): from 6 s (50 irreducible k-points) to 7 s (270 irreducible k-points) on 4 vCPUs (AMD EPYC), summing to 20 s.", "Together these used 30 vCPU-minutes."]}}